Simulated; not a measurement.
{"formula": "FeAs2", "space_group": "Pnnm", "property": "point defect", "of": {"defect": "S on As's site"}, "method": {"name": "HSE06 supercell at one k-point, with the atoms held where r²SCAN left them after a search in PBEsol, and corrected for its size", "program": "VASP 6.6.1, with our DFT code for the band gap and the permittivities, and pydefect 0.10.1 for the correction"}, "notes": ["Charges from +1 to −1 were calculated, in a supercell of 48 atoms whose images lie 9.8 Å apart. There, at one mean-value k-point, away from Γ, VASP relaxed eleven defect structures with PBEsol, and then, with r²SCAN, the best at each charge that the defect held. A relaxation stops, often at its first step in the second functional, once it is predicted to gain under 4 meV more in the first or 8 meV in the second, and that gain is counted. One that runs out of steps may have up to 50 meV left. The size correction (after Kumagai and Oba) uses a static permittivity of 31 to 42 by axis.", "HSE06 may make the gap of a non-magnetic compound of Fe far too wide, as it does pyrite's by over 1 eV, so levels may lie nearer one edge or both than is given."], "caution": "Some of these results are doubtful; see the notes after them.", "values": {"host_band_gap_eV": 1.31, "stable_charges": null, "transition_levels": null}, "structure": {"cell": {"a": 5.25, "b": 5.966, "c": 2.873}, "sites": [["Fe", "2a", 0, 0, 0], ["As", "4g", 0.1787, 0.363, 0]], "relaxed_in": "r²SCAN", "starting_structure": "a measured one from the Crystallography Open Database"}, "ground_state": {"method": "r²SCAN", "program": "our DFT code", "energy_above_hull_meV_per_atom": 0, "magnetic_order": "none"}, "notes_on_the_results": {"notes": ["VASP then ran HSE06 on two of the defect's structures and on the perfect cell, with the atoms held. Those are the states that were stable in r²SCAN or might become so, and the hybrid hasn't tested any other charge. The valence-band top is the perfect cell's highest level, moved by r²SCAN's step from its k-point to the true top, and the gap of 1.3 eV is HSE06's by our DFT code.", "The defect seems to be neutral at every Fermi level, with no level found in the gap. No positive state was found to be stable in the gap. No negative state was found to be stable in the gap.", "Counting from the valence-band top, the study from r²SCAN's energies, in the same gap, has (+1/0) not settled.", "At a charge of 0, with one unpaired electron, it has 3 Fe at 2.20 to 2.34 Å and 3 As at 2.51 to 2.92 Å, where As had 3 Fe at 2.36 Å and 3 As at 2.49 to 2.87 Å.", "At a charge of 0 the host's own atoms have taken moments in the hybrid, which the runs without spin lack. That can make it far too stable, so these levels and energies can't be trusted. Not every starting structure settled in the search for a distortion that traps an electron at a charge of +1, so a lower state at a charge of 0 may have been missed. At a charge of −1 the extra electrons spread widely from each of the search's usual starting structures that settled in PBEsol, whose conduction band lies too low. A DX centre isn't ruled out.", "In our runs such a defect very seldom keeps an odd electron at every Fermi level, so another stable charge and its level may well have been missed. Only the nearest neighbours are listed, so longer bonds may be left out.", "The remaining notes are on the crystal's structure and ground state.", "At its size, the gap in r²SCAN is typically 20 to 40% too narrow, by our tests, and can be under half the real one."], "on_the_method": {"known_error": "Twenty donors' levels were 0.13 eV from measured ones on average, but the eight deeper than 0.1 eV were 0.3 off and the worst 1.2."}}, "run_times": {"this_property": ["Our DFT code, r²SCAN single point (6 atoms, 108 k-points): 5 s on 4 vCPUs (AMD EPYC).", "Our DFT code, HSE06 single point with band energies (6 atoms, 250 k-points, bands at 5 k-points): 1.9 min on 16 vCPUs (AMD EPYC).", "Our DFT code, r²SCAN single point with band energies (6 atoms, 250 k-points, bands at 4 k-points): 8 s on 4 vCPUs (AMD EPYC).", "Our DFT code, r²SCAN DFPT Γ-point phonons, permittivity and Born charges with their ground state (6 atoms, 440 k-points, further k-points of its own for the field's response): 33 s on 16 vCPUs (AMD EPYC).", "pydefect, finite-size charge corrections, 11 runs: 2 to 3 s each on 4 vCPUs, summing to 30 s.", "Its runs, timed or not, include those on the perfect crystal, and the semilocal search for the defect's structures."]}}